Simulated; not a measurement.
{"material": "amorphous Ga₂₉Se₅₅S₁₆", "family": "infrared chalcogenide glasses", "design": {"base": "Se", "second": "S", "second_percent": 16, "third": "Ga", "third_percent": 29, "fourth": null, "fourth_percent": 0}, "nominal_atomic_percent": {"Ga": 29.0, "S": 16.0, "Se": 55.0}, "method": "One cell of this glass, which learned potentials quenched from the melt and DFT then relaxed. One cell's values scatter about the glass's. The melts were cooled under a load, which was chosen to bring six trial glasses near their measured densities. So fast a quench leaves more disorder than a real glass has, and the composition may really crystallise or unmix. VASP then calculated the cells in r²SCAN+rVV10 at one k-point, without spin. A cell counts as relaxed if no force is over 0.15 eV/Å. A learned potential proposes how the ions follow a strain or a field, and directions in which it slides are pinned. That can leave one cell's modulus a fifth too high. The moduli are Voigt's averages, an upper bound. Neighbours are counted within 0.4 Å of the sum of their covalent radii but not across four-membered rings, and their means are over the atoms. The mean bond length averages each kind of bond's median. The formation energy is from the elements' crystals and molecules, whose runs had their own cutoff and k-meshes, with no correction. The electrons' responses are plain r²SCAN's. The spectrum is of independent electrons on a finer mesh, with the empty bands raised by HSE06's shift. Tauc's line is fitted where α is 100,000 to 400,000 per cm. The index is at 1550 nm, from that spectrum alone. The index leaves out the defects' absorption, below the Tauc gap or under 0.25 eV in r²SCAN. A nearly gapless cell's index can be a fifth from the others'.", "check_against_measurements": {"summary": "Against measurements on chalcogenide films and glasses, this method's mean error, and its root-mean-square error in a change, were: density 3% low and 4% (32 cases, and 1 with no value); Young's modulus 14% low and 20% (32 cases); index 7% high and 11% (18 cases); dielectric constant κ 4% high and 24% (8 cases, and 2 with no value); Tauc gap 22% low and 29% (27 cases). Over amorphous materials of all sorts, they were 1% high and 2% for 50 bond lengths, and 1% high and 13% for 53 coordination numbers. Between like materials the Tauc gap did no better than predicting no change. There were too few cases to judge dielectric constant κ. No formation energy or thermal conductivity was compared.", "properties": {"density": {"bar": "met", "least_change_taken_as_resolved": "10%"}, "Young's modulus": {"bar": "missed, with an error in a change of 20%, against a bar of 13% and 44% for predicting no change", "least_change_taken_as_resolved": "22%"}, "refractive index": {"bar": "missed, with an error in a change of 11%, against a bar of 3.5% and 22% for predicting no change", "least_change_taken_as_resolved": "13%"}, "mean bond length": {"bar": "missed, with an error in a change of 2.7% among films, against a bar of 2% and 22% for predicting no change", "least_change_taken_as_resolved": "4%"}, "mean coordination number": {"bar": "missed, with an error in a change of 13% (15% among films), against a bar of 10% and 69% for predicting no change", "least_change_taken_as_resolved": "17%"}}, "failed": {"Tauc gap, between like materials": "an error in a change of 29%, against a bar of 9% and 24% for predicting no change"}}, "atoms_in_the_cell": {"Ga": 28, "S": 16, "Se": 54}, "density_g_per_cm3": 4.348, "youngs_modulus_gpa": 27.171, "mean_coordination": 2.796, "mean_bond_length_angstrom": 2.374, "formation_energy_ev_per_atom": -0.39, "bulk_modulus_gpa": 20.183, "shear_modulus_gpa": 10.65, "failures": [], "structure_from_the_learned_potential": {"cubic_cell_side_angstrom": 13.64, "positions_angstrom": {"Ga": [[5.209, 2.781, 6.384], [12.185, 8.878, 5.73], [2.212, 2.385, 3.898], [8.685, 1.651, 11.134], [3.692, 13.099, 5.473], [5.979, 10.861, 6.75], [9.489, 3.68, 0.352], [7.375, 6.196, 1.785], [8.383, 2.717, 7.708], [7.678, 11.482, 0.379], [2.743, 11.678, 8.879], [7.697, 4.369, 4.506], [11.089, 13.399, 0.479], [11.065, 2.922, 5.752], [3.335, 3.414, 0.518], [4.223, 4.86, 10.592], [10.004, 5.184, 10.374], [2.278, 5.925, 12.728], [10.591, 11.385, 3.581], [0.035, 12.761, 11.209], [9.938, 6.093, 7.16], [3.369, 13.407, 1.829], [5.996, 0.78, 12.936], [10.749, 6.232, 3.423], [3.606, 11.794, 11.756], [10.489, 6.445, 13.567], [9.103, 11.715, 11.058], [0.587, 11.321, 0.171]], "S": [[0.377, 3.648, 4.377], [3.853, 1.244, 0.089], [9.742, 3.067, 9.571], [9.706, 1.372, 6.51], [4.544, 12.481, 7.537], [5.566, 12.865, 11.318], [6.778, 2.558, 11.837], [7.58, 3.951, 1.525], [11.509, 4.68, 0.831], [13.377, 13.491, 13.442], [10.242, 10.236, 9.765], [11.421, 8.098, 12.41], [8.081, 4.813, 6.789], [8.757, 13.49, 9.831], [13.208, 7.956, 7.577], [2.233, 13.258, 10.597]], "Se": [[7.285, 0.015, 1.128], [2.969, 1.667, 6.114], [7.607, 12.256, 5.6], [6.59, 6.429, 3.972], [4.872, 9.357, 5.189], [0.75, 11.943, 7.524], [3.946, 3.867, 2.917], [6.823, 9.833, 1.94], [4.96, 12.814, 3.514], [9.424, 7.491, 1.815], [13.551, 10.436, 11.721], [11.543, 9.76, 2.035], [2.681, 5.867, 3.483], [9.13, 10.538, 7.912], [2.322, 6.301, 10.373], [13.608, 6.074, 6.522], [3.535, 9.931, 10.245], [1.336, 0.513, 2.76], [12.315, 4.842, 11.069], [3.904, 4.826, 6.81], [7.84, 8.397, 12.217], [11.862, 4.599, 7.438], [1.139, 3.974, 13.552], [4.649, 5.108, 13.027], [5.204, 6.548, 7.672], [12.974, 6.624, 2.598], [2.828, 9.431, 6.231], [0.356, 8.015, 4.146], [0.024, 10.604, 2.439], [10.432, 1.781, 12.842], [10.752, 13.628, 2.804], [1.33, 3.184, 10.138], [1.872, 7.913, 0.343], [3.624, 2.601, 9.987], [8.67, 5.334, 12.341], [6.197, 5.773, 9.644], [10.12, 7.642, 5.324], [11.671, 11.181, 5.725], [10.055, 11.363, 13.249], [3.054, 11.353, 0.444], [6.87, 10.688, 11.813], [8.239, 10.571, 4.082], [6.456, 2.35, 4.411], [3.41, 7.555, 2.085], [7.014, 9.587, 8.473], [6.237, 7.969, 0.239], [6.261, 1.854, 8.286], [13.065, 1.805, 5.192], [1.734, 11.478, 5.453], [10.054, 3.954, 3.8], [0.438, 1.623, 8.619], [12.349, 0.428, 9.679], [13.016, 7.04, 11.285], [9.629, 7.158, 9.204]]}}, "structure_relaxed_by_dft": {"cubic_cell_side_angstrom": 13.697, "positions_angstrom": {"Ga": [[5.196, 2.903, 6.452], [12.292, 8.986, 5.801], [2.251, 2.401, 3.932], [8.713, 1.638, 11.157], [3.717, 13.17, 5.526], [5.976, 10.892, 6.78], [9.528, 3.616, 0.323], [7.412, 6.115, 1.798], [8.409, 2.835, 7.757], [7.66, 11.491, 0.291], [2.807, 11.699, 8.923], [7.762, 4.46, 4.621], [11.095, 13.402, 0.438], [11.13, 3.021, 5.796], [3.346, 3.388, 0.543], [4.25, 4.814, 10.661], [10.003, 5.2, 10.463], [2.284, 5.892, 12.793], [10.61, 11.437, 3.614], [0.054, 12.805, 11.295], [10.032, 6.153, 7.264], [3.433, 13.474, 1.876], [6.003, 0.742, 12.968], [10.768, 6.361, 3.517], [3.603, 11.734, 11.837], [10.43, 6.418, 13.625], [9.053, 11.743, 11.024], [0.607, 11.331, 0.179]], "S": [[0.4, 3.659, 4.424], [3.86, 1.213, 0.071], [9.8, 3.087, 9.615], [9.706, 1.493, 6.51], [4.608, 12.556, 7.591], [5.563, 12.857, 11.357], [6.771, 2.53, 11.842], [7.624, 3.857, 1.537], [11.527, 4.672, 0.804], [13.409, 13.499, 13.551], [10.37, 10.51, 9.555], [11.352, 8.097, 12.435], [8.109, 4.958, 6.891], [8.729, 13.551, 9.821], [13.357, 8.074, 7.618], [2.264, 13.236, 10.71]], "Se": [[7.318, 13.668, 1.08], [3.009, 1.701, 6.151], [7.834, 12.219, 5.749], [6.593, 6.443, 3.973], [4.923, 9.396, 5.2], [0.79, 11.921, 7.592], [3.962, 3.896, 2.924], [6.69, 9.815, 1.778], [5.022, 12.881, 3.573], [9.417, 7.504, 1.838], [13.578, 10.464, 11.799], [11.559, 9.872, 1.952], [2.676, 5.92, 3.389], [9.166, 10.476, 7.736], [2.204, 6.078, 10.387], [0.008, 6.137, 6.64], [3.567, 9.912, 10.268], [1.392, 0.521, 2.784], [12.393, 4.945, 11.072], [3.861, 4.917, 6.867], [7.927, 8.419, 12.231], [11.965, 4.647, 7.514], [1.133, 3.943, 13.651], [4.65, 5.104, 13.091], [5.14, 6.653, 7.76], [12.986, 6.751, 2.645], [2.89, 9.514, 6.247], [0.336, 8.206, 4.089], [13.641, 10.66, 2.504], [10.496, 1.736, 12.841], [10.75, 13.661, 2.764], [1.384, 3.038, 10.329], [1.898, 7.938, 0.256], [3.647, 2.549, 10.048], [8.633, 5.262, 12.402], [6.185, 5.773, 9.664], [10.211, 7.735, 5.43], [11.752, 11.293, 5.724], [10.06, 11.386, 13.205], [3.056, 11.379, 0.513], [6.863, 10.74, 11.768], [8.282, 10.608, 4.15], [6.566, 2.418, 4.546], [3.455, 7.596, 2.0], [7.07, 9.674, 8.521], [6.318, 7.999, 0.184], [6.283, 1.966, 8.335], [13.086, 1.84, 5.173], [1.735, 11.591, 5.479], [10.105, 4.069, 3.835], [0.576, 1.515, 8.674], [12.47, 0.446, 9.718], [13.014, 7.146, 11.381], [9.749, 7.222, 9.317]]}}, "run_times": ["melt and quench on a learned NEP in LAMMPS, and an anneal on PET-MAD-S 1.6, 6 runs (98 to 102 atoms): 715 to 1,425 s each on 4 vCPUs (AMD EPYC, Intel Xeon).", "r²SCAN+rVV10 relaxation in VASP, 6 runs (98 to 102 atoms): 898 to 2,206 s each on 16 vCPUs (AMD EPYC, Intel Xeon).", "a step, with no result, 4 runs: 56 to 243 s each on 16 vCPUs (AMD EPYC, Intel Xeon).", "r²SCAN+rVV10 elastic constants in VASP, 6 runs (98 to 102 atoms): 1,125 to 2,101 s each on 16 vCPUs (AMD EPYC, Intel Xeon).", "HSE06 levels in VASP, 4 runs (98 to 102 atoms): 263 to 1,468 s each on 16 vCPUs (AMD EPYC, Intel Xeon).", "r²SCAN optical spectrum in VASP, 4 runs (98 to 102 atoms): 402 to 1,416 s each on 16 vCPUs (AMD EPYC, Intel Xeon)."]}